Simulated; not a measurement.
{"material": "amorphous SiO₂/largely crystalline HfO₂ with an oxide layer of 75% Tl and 25% Lu", "family": "dipole layers between amorphous silica and largely crystalline hafnia", "design": {"dopant": "Tl", "codopant": "Lu", "share": 25}, "added_cations_1e14_per_cm2": {"Lu": 1.81, "Tl": 5.44}, "method": "Learned potentials made this structure. NEP89 quenched the two films, and PET-MAD relaxed them, and then, with every mass set to 25 u, melted the middle of the stack at 5000 K, held it at 3200 K for 4.5 ps, cooled it to 1400 K in 9 ps and then to 100 K, and relaxed it. r²SCAN at 500 eV (PAW, Γ point, dipole correction) then relaxed it for up to 12 steps, towards 0.12 eV/Å. Atoms tagged 0 stayed where the potentials put them, and those tagged 2 moved as one body. The undoped stacks' and crystalline oxides' values were calculated beforehand in the DFT code, with the same PAW files. A threshold shift is the vacuum step of a blank, which is the same stack with a layer of HfO₂, less this stack's.", "check_against_measurements": "This method missed its check: for six elements, differences between mean shifts were 0.32 V off, where 0.25 was allowed and predicting no change gives 0.44. That supports a large change's direction, and not its size. The other quantities are unchecked. No measured shift was compared for Lu. No measured shift was compared for Tl.", "limits": "There is no silicon channel, gate metal or fixed charge, and the layer was put at the interface by hand. The potentials have no explicit long-range electrostatics. PET-MAD's energies favour large dipoles more than r²SCAN's do, so it probably exaggerates differences between layers. The slab's free faces can set its gap. The melt's height is fixed by an assumed volume for each oxide, which the added thickness mostly repeats.", "note": "This is one small glass. Its step scatters from glass to glass by 0.6 to 1.2 V, depending on the layer, so only the mean of many is a prediction. A state's shares are as the DFT code divides it among the atoms, and another division would give other shares.", "zero_of_the_shifts": "The blank only adds HfO₂ to HfO₂, which should shift nothing, yet its vacuum step lies 0.26 ± 0.05 V from that of the stack with no layer, for an unknown cause. So the zero of these shifts is unsure by about that much, and those from the blank were mostly more negative than the measured ones.", "threshold_shift_of_all_cells_V": {"mean": -0.872, "standard_error": 0.071, "cells": 125, "mean_from_the_stack_with_no_layer": -0.607}, "r2SCAN": {"vacuum_step_hafnia_less_silica_eV": -0.277, "slab_gap_eV": 3.302, "highest_filled_state_shares": {"Si": 0.0, "O": 0.53, "Hf": 0.04, "Tl": 0.43, "Lu": 0.01}, "lowest_empty_state_shares": {"Si": 0.02, "O": 0.33, "Hf": 0.05, "Tl": 0.58, "Lu": 0.02}, "threshold_shift_V": -1.203, "largest_force_left_eV_per_angstrom": 0.114, "dopants": {"Lu": {"effective_coordination_number": 4.84, "oxygen_bond_angstrom": 2.171, "share_of_its_oxygens_on_Si": 0.56, "share_of_its_oxygens_on_Hf": 0.56}, "Tl": {"effective_coordination_number": 3.37, "oxygen_bond_angstrom": 2.587, "share_of_its_oxygens_on_Si": 0.3, "share_of_its_oxygens_on_Hf": 0.75}}, "Si_O_Si_bridges": 45, "oxygens_on_one_Si": 6, "O_O_bonds": 0}, "structure_from_the_learned_potentials": {"cell_angstrom": [10.5, 10.5, 29.0], "elements": "Si O Si O O O O O O Si O O Si O O O Si O O O Si O O O Si O O O O O Si O Si Si Si Si Si Si O O O O O Si Si O O O Si O O Si O Si Si O O Si O Si O O O O Si O O O O O Si O O Hf O O O O O O O O Hf Hf O Hf O O Hf O O O O O O O O O Hf Hf Hf Hf Hf Hf Hf O Hf O O O O O Hf Hf Hf Hf O O O Hf O O O Hf O O O Hf O O O O O Hf Hf O O O O Hf O Hf O O Tl Tl O O Tl Lu O Tl O Lu Tl Tl O O", "tags": "00101001100001000111111100000101000011100011011011010110011001000110111021122122111211212121211222121211122111121121221122221122221212211212122111111111111111", "positions_angstrom": [[4.132, 8.754, 5.852], [2.688, 8.373, 5.15], [10.243, 9.284, 12.176], [7.721, 10.191, 6.213], [9.668, 6.033, 11.525], [3.812, 10.216, 6.46], [1.936, 1.716, 5.97], [3.918, 3.37, 9.909], [3.773, 9.598, 11.985], [5.612, 3.394, 6.564], [0.353, 2.418, 8.06], [10.269, 0.332, 6.566], [8.254, 7.881, 8.387], [9.362, 2.655, 10.249], [8.756, 3.938, 7.822], [3.432, 5.638, 8.27], [9.342, 2.672, 8.654], [0.233, 9.73, 13.626], [3.327, 7.158, 12.55], [5.23, 1.066, 9.817], [3.927, 8.121, 11.402], [5.756, 5.51, 9.979], [7.601, 1.029, 11.418], [1.293, 6.233, 9.75], [0.407, 1.832, 6.522], [3.043, 1.366, 8.24], [9.001, 9.326, 8.37], [4.945, 4.82, 6.14], [0.233, 7.231, 5.471], [9.241, 6.569, 14.017], [9.237, 6.753, 5.91], [3.275, 7.867, 9.926], [8.638, 3.799, 6.195], [2.546, 6.866, 8.895], [3.883, 5.871, 6.715], [1.753, 7.31, 5.997], [0.712, 6.512, 11.22], [6.125, 1.59, 11.097], [2.842, 1.24, 10.912], [9.83, 2.774, 5.694], [2.514, 5.866, 5.82], [5.71, 3.415, 8.168], [9.71, 2.298, 12.722], [2.568, 5.954, 13.416], [7.04, 8.724, 5.994], [6.36, 3.188, 10.787], [8.789, 8.507, 12.243], [8.46, 1.379, 8.176], [5.425, 3.948, 9.672], [10.03, 0.119, 11.24], [4.424, 7.41, 6.74], [8.702, 6.928, 12.561], [5.634, 8.903, 5.19], [6.538, 6.736, 10.705], [9.181, 1.513, 11.421], [9.16, 6.843, 7.533], [8.917, 5.226, 5.482], [3.712, 1.754, 9.656], [7.765, 7.295, 9.801], [3.354, 1.25, 6.671], [6.888, 8.104, 7.516], [0.741, 8.121, 11.531], [7.098, 3.296, 5.898], [4.581, 2.198, 6.16], [8.854, 0.055, 7.326], [2.758, 0.997, 13.572], [5.117, 1.356, 12.363], [1.863, 7.658, 7.617], [7.232, 6.325, 12.144], [5.505, 7.885, 11.114], [3.589, 0.685, 12.271], [8.114, 7.74, 5.247], [9.244, 1.447, 23.796], [6.872, 1.42, 18.546], [8.031, 4.928, 20.152], [6.435, 1.445, 23.846], [9.245, 4.95, 23.793], [8.031, 8.375, 20.177], [1.505, 3.196, 22.034], [4.0, 8.446, 23.797], [2.792, 8.537, 20.221], [0.026, 5.15, 19.719], [4.358, 10.195, 19.65], [0.039, 10.194, 23.422], [5.57, 1.454, 20.121], [4.472, 3.262, 19.643], [3.995, 1.452, 23.792], [5.543, 0.051, 18.01], [7.872, 1.447, 22.323], [9.257, 4.526, 15.403], [4.036, 6.695, 21.837], [1.326, 1.565, 16.4], [9.251, 8.448, 23.796], [5.695, 2.928, 18.035], [9.004, 6.575, 17.594], [3.992, 4.95, 23.797], [6.434, 4.945, 23.847], [4.03, 3.203, 21.837], [9.289, 3.392, 19.715], [5.289, 6.696, 23.423], [9.075, 6.672, 19.601], [2.624, 4.948, 22.321], [1.683, 4.792, 18.642], [1.575, 8.587, 18.491], [4.105, 6.725, 19.781], [6.755, 3.197, 22.033], [0.042, 6.696, 23.418], [9.379, 1.579, 15.43], [0.535, 0.014, 18.912], [8.373, 1.472, 20.145], [0.802, 4.953, 16.858], [9.281, 3.195, 21.839], [10.272, 6.419, 15.989], [1.894, 1.378, 18.302], [7.872, 4.947, 22.322], [10.121, 3.049, 16.477], [9.284, 10.195, 21.839], [1.185, 4.947, 23.844], [2.942, 10.091, 18.074], [9.259, 9.972, 19.673], [1.185, 1.445, 23.85], [6.441, 8.448, 23.848], [6.758, 10.196, 22.03], [5.284, 3.197, 23.42], [5.242, 5.166, 19.363], [5.23, 8.327, 19.502], [6.76, 6.698, 22.036], [5.292, 10.195, 23.421], [1.508, 10.197, 22.034], [4.035, 10.193, 21.84], [10.469, 8.165, 19.59], [9.285, 6.698, 21.836], [8.472, 2.99, 17.899], [2.627, 8.448, 22.323], [2.621, 1.447, 22.323], [2.966, 1.412, 20.107], [2.894, 4.882, 20.279], [1.511, 6.698, 22.028], [8.223, 10.351, 18.054], [0.035, 3.195, 23.423], [0.462, 2.89, 18.62], [7.877, 8.447, 22.324], [1.192, 8.445, 23.846], [1.564, 6.48, 14.575], [3.458, 2.955, 15.424], [5.96, 4.268, 13.647], [2.991, 3.251, 18.216], [1.44, 5.452, 12.258], [6.635, 4.915, 17.123], [0.714, 1.265, 14.252], [0.964, 3.354, 14.581], [6.397, 8.419, 17.368], [3.68, 4.894, 13.783], [10.125, 4.326, 13.449], [2.524, 8.83, 15.073], [8.389, 10.009, 15.396], [2.582, 6.685, 18.366], [0.703, 8.093, 16.717]]}, "structure_after_r2SCAN": {"cell_angstrom": [10.5, 10.5, 29.0], "elements": "Si O Si O O O O O O Si O O Si O O O Si O O O Si O O O Si O O O O O Si O Si Si Si Si Si Si O O O O O Si Si O O O Si O O Si O Si Si O O Si O Si O O O O Si O O O O O Si O O Hf O O O O O O O O Hf Hf O Hf O O Hf O O O O O O O O O Hf Hf Hf Hf Hf Hf Hf O Hf O O O O O Hf Hf Hf Hf O O O Hf O O O Hf O O O Hf O O O O O Hf Hf O O O O Hf O Hf O O Tl Tl O O Tl Lu O Tl O Lu Tl Tl O O", "tags": "00101001100001000111111100000101000011100011011011010110011001000110111021122122111211212121211222121211122111121121221122221122221212211212122111111111111111", "positions_angstrom": [[4.132, 8.754, 5.852], [2.688, 8.373, 5.15], [10.309, 9.168, 12.096], [7.721, 10.191, 6.213], [9.682, 5.933, 11.434], [3.812, 10.216, 6.46], [1.936, 1.716, 5.97], [3.946, 3.333, 9.932], [3.826, 9.527, 11.961], [5.612, 3.394, 6.564], [0.353, 2.418, 8.06], [10.269, 0.332, 6.566], [8.254, 7.881, 8.387], [9.397, 2.594, 10.249], [8.756, 3.938, 7.822], [3.432, 5.638, 8.27], [9.342, 2.672, 8.654], [0.433, 9.603, 13.491], [3.332, 7.067, 12.475], [5.245, 1.027, 9.758], [3.958, 8.056, 11.376], [5.797, 5.464, 9.982], [7.632, 0.916, 11.298], [1.317, 6.144, 9.691], [0.407, 1.832, 6.522], [3.043, 1.366, 8.24], [9.001, 9.326, 8.37], [4.945, 4.82, 6.14], [0.233, 7.231, 5.471], [9.341, 6.36, 13.968], [9.237, 6.753, 5.91], [3.296, 7.864, 9.896], [8.638, 3.799, 6.195], [2.546, 6.866, 8.895], [3.883, 5.871, 6.715], [1.753, 7.31, 5.997], [0.724, 6.399, 11.158], [6.168, 1.518, 11.031], [2.884, 1.178, 10.918], [9.83, 2.774, 5.694], [2.514, 5.866, 5.82], [5.71, 3.415, 8.168], [9.716, 2.097, 12.711], [2.625, 5.81, 13.315], [7.04, 8.724, 5.994], [6.411, 3.118, 10.746], [8.866, 8.389, 12.274], [8.46, 1.379, 8.176], [5.45, 3.912, 9.684], [10.044, -0.011, 11.145], [4.424, 7.41, 6.74], [8.773, 6.798, 12.544], [5.634, 8.903, 5.19], [6.584, 6.686, 10.714], [9.209, 1.383, 11.368], [9.16, 6.843, 7.533], [8.917, 5.226, 5.482], [3.73, 1.721, 9.66], [7.784, 7.277, 9.793], [3.354, 1.25, 6.671], [6.888, 8.104, 7.516], [0.766, 8.011, 11.406], [7.098, 3.296, 5.898], [4.581, 2.198, 6.16], [8.854, 0.055, 7.326], [2.893, 0.899, 13.59], [5.186, 1.279, 12.308], [1.863, 7.658, 7.617], [7.278, 6.252, 12.137], [5.535, 7.821, 11.106], [3.665, 0.607, 12.254], [8.114, 7.74, 5.247], [9.485, 1.155, 23.742], [7.067, 1.133, 18.518], [8.25, 4.648, 20.109], [6.676, 1.153, 23.793], [9.486, 4.657, 23.74], [8.251, 8.093, 20.129], [1.746, 2.904, 21.981], [4.241, 8.153, 23.744], [3.012, 8.259, 20.16], [0.234, 4.874, 19.644], [4.558, 9.907, 19.59], [0.28, 9.902, 23.369], [5.779, 1.158, 20.082], [4.668, 2.981, 19.584], [4.236, 1.16, 23.738], [5.742, -0.231, 17.968], [8.113, 1.154, 22.27], [9.385, 4.288, 15.378], [4.277, 6.403, 21.784], [1.532, 1.39, 16.315], [9.492, 8.156, 23.743], [5.899, 2.637, 17.998], [9.186, 6.328, 17.555], [4.233, 4.657, 23.744], [6.675, 4.653, 23.794], [4.271, 2.911, 21.784], [9.504, 3.123, 19.683], [5.53, 6.404, 23.369], [9.285, 6.396, 19.565], [2.864, 4.655, 22.268], [1.888, 4.518, 18.578], [1.786, 8.312, 18.452], [4.318, 6.434, 19.724], [6.996, 2.904, 21.98], [0.283, 6.404, 23.365], [9.549, 1.313, 15.462], [0.743, -0.262, 18.835], [8.589, 1.189, 20.093], [0.969, 4.709, 16.809], [9.522, 2.903, 21.786], [10.436, 6.177, 15.949], [2.097, 1.104, 18.22], [8.113, 4.654, 22.269], [10.261, 2.819, 16.471], [9.525, 9.903, 21.785], [1.426, 4.655, 23.791], [3.144, 9.816, 17.99], [9.48, 9.686, 19.636], [1.426, 1.153, 23.797], [6.682, 8.156, 23.795], [6.999, 9.903, 21.977], [5.525, 2.904, 23.367], [5.446, 4.886, 19.283], [5.44, 8.032, 19.424], [7.001, 6.406, 21.983], [5.533, 9.902, 23.368], [1.749, 9.905, 21.981], [4.276, 9.901, 21.786], [10.682, 7.886, 19.532], [9.526, 6.406, 21.783], [8.663, 2.76, 17.87], [2.868, 8.155, 22.269], [2.862, 1.155, 22.27], [3.175, 1.133, 20.024], [3.104, 4.591, 20.214], [1.752, 6.406, 21.975], [8.425, 10.061, 18.034], [0.276, 2.903, 23.37], [0.664, 2.611, 18.577], [8.117, 8.155, 22.27], [1.432, 8.153, 23.792], [1.664, 6.304, 14.516], [3.58, 2.802, 15.352], [6.04, 4.159, 13.62], [3.194, 2.978, 18.139], [1.46, 5.344, 12.184], [6.847, 4.598, 17.022], [0.822, 1.113, 14.198], [1.086, 3.196, 14.439], [6.479, 8.142, 17.226], [3.762, 4.755, 13.6], [10.166, 4.136, 13.402], [2.702, 8.637, 15.045], [9.009, 9.489, 15.649], [2.784, 6.403, 18.31], [0.888, 7.842, 16.684]]}, "run_times": ["melt and quench of 2 cells with the learned potential PET-MAD, 64 runs (158 atoms): 1,978 to 5,809 s each on 4 vCPUs (AMD EPYC, Intel Xeon).", "r²SCAN relaxation, 126 runs (158 atoms): 113 to 1,008 s each on 16 vCPUs (AMD EPYC, Intel Xeon).", "HSE06 single point, 3 runs (158 atoms): 393 to 486 s each on 16 vCPUs (AMD EPYC)."]}